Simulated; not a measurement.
{"formula": "HfNi15Al4", "space_group": "P4/mmm", "property": "Bader charges", "method": {"name": "r²SCAN, with Bader's analysis of the density", "program": "our DFT code", "known_error": "In our tests on over 100 crystals, our DFT code's and VASP's mean charges of an element differed by 0.01 e in the median, and by about 0.3 e at most, in perchlorates, where our DFT code's match a calculation with all the electrons."}, "notes": ["Sites are numbered by element in the order of the structure's list, and are given only where an element's atoms differ by 0.05 e or more.", "A Bader charge is not an oxidation state: in a salt it's usually smaller, and in an alloy it also counts how the atoms share the space.", "Our own script averages the atoms' charges, and gives any maximum of the density on a bond between two like atoms of a non-metal or metalloid to those atoms.", "Electrons between the atoms, as in an electride, count as an atom's unless the density has a maximum there.", "The values leave out spin–orbit coupling.", "The remaining notes are on the crystal's structure and ground state.", "r²SCAN can give a metal moments that are too large, or that the real one lacks, and can choose the wrong order."], "caution": "The crystal's structure or ground state is in some doubt; see the notes after the results.", "values": {"mean_charges_e": {"Hf": 1.58, "Ni": -0.64, "Al": 2.02}, "charges_of_unlike_sites_e": {"Ni1": -0.58, "Ni2": -0.71, "Ni3": -0.61, "Ni4": -0.6, "Ni5": -0.6, "Ni6": -0.71}, "mean_basin_volumes_Å3": {"Hf": 11.6, "Ni": 12.9, "Al": 5.1}}, "structure": {"cell": {"a": 3.576, "c": 17.65}, "sites": [["Hf", "1a", 0, 0, 0], ["Ni", "1c", 0.5, 0.5, 0], ["Ni", "2e", 0, 0.5, 0.5], ["Ni", "2h", 0.5, 0.5, 0.2056], ["Ni", "2h", 0.5, 0.5, 0.4016], ["Ni", "4i", 0, 0.5, 0.1081], ["Ni", "4i", 0, 0.5, 0.3035], ["Al", "2g", 0, 0, 0.2061], ["Al", "2g", 0, 0, 0.4018]], "relaxed_in": "r²SCAN", "starting_structure": "a calculated one from the Alexandria database"}, "ground_state": {"method": "r²SCAN", "program": "our DFT code", "energy_above_hull_meV_per_atom": 7, "magnetic_order": "ferromagnetic", "kind_of_order_is_decided_in_this_method": false}, "notes_on_the_results": {"notes": ["The remaining notes are on the crystal's structure and ground state.", "The magnetic order is undecided, since the lowest states are too close to rank with confidence."]}, "run_times": {"this_property": ["Our DFT code, r²SCAN single point with Bader charges (20 atoms, 968 k-points, spin-polarised): 2.4 min on 16 vCPUs (AMD EPYC)."]}}